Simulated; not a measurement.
{"formula": "LaAlO3", "space_group": "Pm-3m", "property": "thermal expansion", "method": {"name": "harmonic phonons by finite displacements in r²SCAN", "program": "Our DFT code for the forces and phonopy 4.13 for the interpolation, with our own scripts for the force constants and sums", "known_error": "In our tests of r²SCAN, 11 of 136 crystals with a measured structure had an imaginary mode, and in 7 crystals whose lowest mode was at 20i to 73i cm⁻¹, VASP's lay within 9 cm⁻¹ of it."}, "notes": ["The remaining notes are on the crystal's structure and ground state.", "A measured crystal that otherwise matches it is reported with a distortion to a lower symmetry, which the calculated one lacks.", "The gap in r²SCAN is typically 20 to 30% too narrow, by our tests."], "caution": "Some of these results are doubtful; see the notes after them.", "structure": {"cell": {"a": 3.787}, "sites": [["La", "1a", 0, 0, 0], ["Al", "1b", 0.5, 0.5, 0.5], ["O", "3c", 0, 0.5, 0.5]], "relaxed_in": "r²SCAN", "starting_structure": "a calculated one from the Materials Project"}, "values": {"mean_linear_expansion_at_300_K_1e-6_per_K": null}, "ground_state": {"method": "r²SCAN", "program": "our DFT code", "energy_above_hull_meV_per_atom": 0, "magnetic_order": "none"}, "notes_on_the_results": {"notes": ["No expansion was calculated, since the quasi-harmonic approximation needs every phonon to be real.", "There are imaginary modes at 2 of the 20 wavevectors that were calculated. The lowest calculated mode is 106i cm⁻¹ at R. It has 100% of its kinetic energy on O. O moves furthest. So the crystal would distort at 0 K, unless zero-point motion prevents it. Heat can make such a structure stable, which harmonic phonons can't show."]}, "run_times": {"this_property": ["Our DFT code, r²SCAN single point, 24 runs: from 4 s (5 atoms, 6×6×6 k-mesh) to 19 s (15 atoms, 72 k-points) on 4 vCPUs (AMD EPYC), summing to 5.1 min.", "Our DFT code, r²SCAN single point, 43 runs (30 atoms, 36 k-points): 8 to 19 s each on 16 vCPUs, summing to 8.3 min.", "Our DFT code, r²SCAN DFPT permittivity and Born charges with their ground state (5 atoms, 256 k-points, 256-point k-mesh for the density and further k-points of its own for the field's response): 4 s on 4 vCPUs (AMD EPYC).", "phonopy, phonon spectrum and thermal properties from given force constants (5 atoms): 2 s on 4 vCPUs (AMD EPYC).", "phonopy, phonon density of states from given force constants (5 atoms): 6 s on 4 vCPUs (AMD EPYC).", "Together these used 2.6 vCPU-hours."]}}